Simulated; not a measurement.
{"formula": "Co5RhIr4", "space_group": "P-1", "property": "magnetic moments under pressure", "method": {"name": "r²SCAN, from cells of slightly less and more volume with the shape and atoms relaxed, at 0 K", "program": "dft", "known_error": "In our tests of r²SCAN on three strongly magnetic metals, the net moment's fall with pressure was within 12% of the measured one in two of them, but three times too small in YFe₂, and in 29 crystals whose d ln m/d ln V was 1 or more, another meta-GGA found no magnetic order in half, and typically differed by a factor of two in the rest."}, "notes": ["The values leave out spin–orbit coupling.", "The remaining notes are on the crystal's structure and ground state.", "r²SCAN puts the magnetic metals Cr, Fe and Co too low in energy beside many of their compounds, so one that has been made can seem unstable, most of all where that element is among its competing phases.", "r²SCAN can give a metal moments that are too large, or that the real one lacks, and can choose the wrong order."], "caution": "The crystal's structure or ground state is in some doubt; see the notes after the results.", "values": {"log_moment_slope_with_log_volume": 1.18, "hydrostatic_bulk_modulus_GPa": 249}, "structure": {"cell": {"a": 4.412, "b": 5.166, "c": 6.011, "alpha": 76.55, "beta": 74.17, "gamma": 77.29}, "sites": [["Co", "1a", 0, 0, 0], ["Co", "2i", 0.199, 0.8007, 0.5981], ["Co", "2i", 0.3987, 0.6017, 0.2018], ["Rh", "1c", 0, 0.5, 0], ["Ir", "2i", 0.2, 0.3, 0.5994], ["Ir", "2i", 0.4025, 0.1013, 0.1988]], "relaxed_in": "r²SCAN", "starting_structure": "a calculated one from the Alexandria database"}, "ground_state": {"method": "r²SCAN", "program": "dft", "energy_above_hull_meV_per_atom": 73, "magnetic_order": "antiferromagnetic"}, "notes_on_the_results": {"notes": ["With 2% less and more volume (steps of 0.02 in ln V), and the shape and atoms relaxed, in the same magnetic order, the pressure changes by +5.18 and −4.79 GPa, which is a bulk modulus of 249 GPa. Each 1% of volume changes a by 0.30%, b by 0.32% and c by 0.36%, and the angles too.", "The integral of the spin density's size, which is 1.14 μB per atom, changes by −2.58% when squeezed and by +2.16% when stretched, so d ln m/d ln V is 1.18.", "The remaining notes are on the crystal's structure and ground state.", "Against the structure on which the magnetic orders were first compared, the lowest one's relaxation strains the crystal by up to 3.3%."]}, "run_times": {"this_property": ["r²SCAN relaxation in a fixed cell, 11 runs (20 atoms, 336 k-points, spin-polarised): from 63 s (1 step) to 11 min (3 steps) on 16 vCPUs, summing to 32 min."]}}